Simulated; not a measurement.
{"formula": "LaPd9Bi2", "space_group": "P4/mmm", "property": "orbital make-up of the electronic states", "method": {"name": "r²SCAN, with Löwdin's projections of the states", "program": "our DFT code", "known_error": "In our tests on 61 crystals, our DFT code and VASP agreed within 0.05 eV on a centre and 1 point on a share nine times in ten, but another choice of orbitals often changes a share by 10 to 60% of itself, and typically moves a centre by 0.1 eV, or by 0.3 for an early metal's d and 0.7 for a metal's p."}, "notes": ["Our DFT code projects the states on free atoms' orbitals, made orthogonal by Löwdin's method, and our own script averages over energy, so counts and shares are approximate.", "A shell's centre is the mean energy of the middle 80% of its filled states, over all its element's atoms, and its marks are the means around their 10% and 90% points. Its count includes its share of the bonds, so a formally empty shell has one too.", "Energies are from the Fermi level, and states are counted down to −12 eV, or −17 for La 5d, Bi 6s and Bi 6p. A shell may have gaps between its marks, so its centre is a mean and needn't be a level. Weight in a distant band can pull a mark far out, and the centre too.", "Densities of states are of both spins, and are converged to about 5%, except beside narrow peaks and in dips. Those at the Fermi level are averaged over about 0.1 eV, so beside a steep edge they take in its tail.", "The rest of the states lies in shells that aren't named, such as most elements' outer s, or in no orbital, as between the atoms. Most metals' empty p shells aren't projected on, so their neighbours' counts and shares take in part of that weight.", "The d shell of La is wide enough to take in part of the neighbours' states, so its weight in the filled states and at the Fermi level can be too high.", "The f shell of La is empty in the free atom, so its count is mixed in from other states, and its weight in the filled states and at the Fermi level depends much on the projection.", "These states are calculated without spin–orbit coupling, which would split Bi 6p."], "structure": {"cell": {"a": 4.155, "c": 12.28}, "sites": [["La", "1a", 0, 0, 0], ["Pd", "1c", 0.5, 0.5, 0], ["Pd", "2e", 0, 0.5, 0.5], ["Pd", "2h", 0.5, 0.5, 0.34], ["Pd", "4i", 0, 0.5, 0.1732], ["Bi", "2g", 0, 0, 0.3352]], "relaxed_in": "r²SCAN", "starting_structure": "a calculated one from the Alexandria database"}, "values": {"filled_shells": {"La 5d": {"electrons_per_atom": 2.2, "centre_eV": -3.13, "lower_mark_eV": -4.8, "upper_mark_eV": -1.1}, "La 4f": {"electrons_per_atom": 0.3, "centre_eV": -2.54, "lower_mark_eV": -4.0, "upper_mark_eV": -0.9}, "Pd 4d": {"electrons_per_atom": 9.3, "centre_eV": -2.83, "lower_mark_eV": -4.5, "upper_mark_eV": -1.3}, "Bi 6s": {"electrons_per_atom": 1.7, "centre_eV": -11.46, "lower_mark_eV": -12.6, "upper_mark_eV": -3.1}, "Bi 6p": {"electrons_per_atom": 2.9, "centre_eV": -4.62, "lower_mark_eV": -6.1, "upper_mark_eV": -1.0}}, "states_at_the_fermi_level_per_eV_per_atom": 0.4, "mean_states_per_eV_per_atom_in_ranges_from_the_fermi_level": {"−1.5 to 0 eV": 0.67, "−0.3 to 0 eV": 0.37, "0 to 0.3 eV": 0.4, "0 to 1.5 eV": 0.41}, "shares_at_the_fermi_level_percent": {"Pd 4d": 49, "Bi 6p": 29, "La 5d": 4, "Bi 6s": 1, "La 4f": 1, "the rest": 16}, "states_at_the_fermi_level_per_eV_per_atom_of_its_element": {"La 5d": 0.2, "La 4f": 0.039, "Pd 4d": 0.26, "Bi 6s": 0.026, "Bi 6p": 0.69}}, "ground_state": {"method": "r²SCAN", "program": "our DFT code", "energy_above_hull_meV_per_atom": 34, "magnetic_order": "none"}, "notes_on_the_results": {"notes": ["Within 1.5 eV of the Fermi level the density of states, per eV and atom and averaged over about 0.1 eV, is highest (1.43) at the lower end of that range. Within 1.5 eV of the Fermi level it is lowest (0.28) at +1.35 eV."]}, "run_times": {"this_property": ["Our DFT code, r²SCAN single point with density of states (12 atoms, 243 k-points, 1,536-point k-mesh for the density of states): 27 s on 16 vCPUs (AMD EPYC)."]}}